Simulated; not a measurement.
{"formula": "Ho3Ni6Ga2", "space_group": "Im-3m", "property": "Bader charges", "method": {"name": "r²SCAN, with Bader's analysis of the density", "program": "our DFT code", "known_error": "In our tests on ten compounds of lanthanides with 4f in the core, our DFT code's charge on the lanthanide was 0.03 to 0.08 e higher than VASP's, and no other element's differed by more."}, "notes": ["A Bader charge is not an oxidation state: in a salt it's usually smaller, and in an alloy it also counts how the atoms share the space.", "Our own script averages the atoms' charges, and gives any maximum of the density on a bond between two like atoms of a non-metal or metalloid to those atoms.", "Electrons between the atoms, as in an electride, count as an atom's unless the density has a maximum there.", "The remaining notes are on the crystal's structure and ground state.", "Ho is calculated as trivalent, with its 4f electrons held in the core, so their moment and levels are left out. Its PAW file is pslibrary's, regenerated with an added f projector that was set by agreement with VASP."], "structure": {"cell": {"a": 8.793}, "sites": [["Ho", "12e", 0.2931, 0, 0], ["Ni", "24h", 0, 0.336, 0.336], ["Ga", "8c", 0.25, 0.25, 0.25]], "relaxed_in": "r²SCAN", "starting_structure": "a calculated one from the Materials Project"}, "values": {"mean_charges_e": {"Ho": 1.31, "Ni": -0.55, "Ga": -0.29}, "mean_basin_volumes_Å3": {"Ho": 17.6, "Ni": 13.9, "Ga": 16.7}, "electrons_outside_the_atoms_per_formula_unit": 0.02}, "ground_state": {"method": "r²SCAN", "program": "our DFT code", "energy_above_hull_meV_per_atom": 0, "magnetic_order_without_4f_moments": "none"}, "notes_on_the_results": {"notes": ["The density has maxima away from the nuclei, whose 0.02 electrons per formula unit belong to no atom."]}, "run_times": {"this_property": ["Our DFT code, r²SCAN single point with Bader charges (22 atoms, 7×7×7 k-mesh): 69 s on 4 vCPUs (AMD EPYC)."]}}